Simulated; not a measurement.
{"formula": "LaFe10Si2", "space_group": "Immm", "property": "relaxed structure and formation energy", "method": {"name": "r²SCAN", "program": "dft", "known_error": "On magnetic metals in our tests, it missed measured formation enthalpies by 0.08 eV per atom and volumes by 2% on average. Its competing phases and elements may have used any of our builds. Put on one zero, their energies agreed within 0.13 meV per atom in nine of ten, but about one magnetic run in fifty ended in another state."}, "notes": ["A learned potential took the relaxation's first steps, and DFT finished it. No distortion of lower symmetry was looked for, except any that an order of spins or orbitals brings, so the crystal may be unstable against one.", "The hull is built from a list of measured and predicted phases of these elements, in the same method. Most of those were relaxed by a learned potential and then loosely by DFT, which in a few left the potential's cell as it was.", "In our tests the cohesive energies of 22 transition metals missed by 0.4 eV per atom on average, and a compound carries its elements' errors in proportion.", "The states at the Fermi level are averaged over about 0.1 eV.", "A label such as Fe1 counts that element's sites, in the structure's order.", "The formation energy is relative to double hcp La, ferromagnetic bcc Fe and diamond Si.", "Our list of phases has no other structure of this formula, so none was compared.", "r²SCAN puts the magnetic metals Cr, Fe and Co too low in energy beside many of their compounds, so one that has been made can seem unstable, most of all where that element is among its competing phases. In our tests, the formation energies of CoSb, Co₂P, Zr₂Co, HfCo₂, FeGe, FeSi and Cr₃Si lay about 0.1 to 0.2 eV per atom above measured ones, but those of Pt's alloys with Cr or Fe (CrPt₃, FePt, FePt₃ and Fe₃Pt) lay about as far below.", "r²SCAN can give a metal moments that are too large, or that the real one lacks, and can choose the wrong order."], "values": {"formation_energy_eV_per_atom": -0.131, "energy_above_hull_meV_per_atom": 79, "cohesive_energy_eV_per_atom": 4.74, "band_gap_eV": 0.0, "states_at_fermi_level_per_eV_per_atom": 0.58, "unenhanced_sommerfeld_coefficient_mJ_per_K2_per_mol_of_atoms": 1.36, "density_g_per_cm3": 7.17, "volume_Å3_per_atom": 13.42, "magnetic_order": "ferromagnetic", "kind_of_order_is_decided_in_this_method": true, "net_moment_μB_per_formula_unit": 24.49, "dimensions_of_bonding": 3, "is_polar": false, "nearest_neighbours_Å": {"Fe–Fe": 2.38, "Fe–Si": 2.44, "La–Fe": 3.05}, "neighbours": {"La": "16 Fe at 3.05 to 3.25 Å and 4 Si at 3.17 Å", "Fe1": "11 Fe at 2.41 to 2.92 Å, 2 Si at 2.52 Å and 1 La at 3.05 Å", "Fe2": "8 Fe (4 at 2.47, 2 at 2.62 and 2 at 2.64 Å), 2 Si at 2.84 Å and 2 La at 3.06 Å", "Fe3": "11 Fe (1 at 2.38, 6 at 2.62 and 4 at 2.92 Å), 2 Si at 2.59 Å and 1 La at 3.11 Å", "Fe4": "8 Fe at 2.38 to 2.63 Å, 2 Si at 2.44 Å and 2 La at 3.25 Å [icosahedron]", "Si": "10 Fe at 2.44 to 2.84 Å and 2 La at 3.17 Å [distorted icosahedron]"}, "lowest_mixture_of_other_formulas": [{"formula": "Fe", "share_of_atoms": 0.538}, {"formula": "LaFe3Si2", "space_group": "P6_3/mmc", "share_of_atoms": 0.462, "formation_energy_eV_per_atom": -0.456, "structure_is_from": "Alexandria"}], "energy_above_that_mixture_meV_per_atom": 79}, "structure": {"cell": {"a": 4.766, "b": 8.51, "c": 8.6}, "sites": [["La", "2a", 0, 0, 0], ["Fe", "4g", 0, 0.3583, 0], ["Fe", "4h", 0, 0.2746, 0.5], ["Fe", "4i", 0, 0, 0.3615], ["Fe", "8k", 0.25, 0.25, 0.25], ["Si", "4j", 0.5, 0, 0.2428]], "relaxed_in": "r²SCAN", "before_relaxation": {"source": "a guess, made by putting other elements into another crystal's structure, and relaxing or resizing it with learned potentials", "space_group": "Immm", "cell": {"a": 4.805, "b": 8.473, "c": 8.58}, "sites": [["La", "2a", 0, 0, 0], ["Fe", "4g", 0, 0.3562, 0], ["Fe", "4h", 0, 0.2753, 0.5], ["Fe", "4i", 0, 0, 0.3604], ["Fe", "8k", 0.25, 0.25, 0.25], ["Si", "4j", 0.5, 0, 0.2427]]}}, "notes_on_the_results": {"notes": ["The relaxed crystal is itself among the listed phases, one built by analogy with a form of HoFe₁₀Si₂."]}, "run_times": {"relaxation_and_ground_state": ["The learned potential PET-OMat, first guess at the structure, which DFT may not use (13 atoms): 10 s on 4 vCPUs (AMD EPYC).", "r²SCAN single point, 2 runs (13 atoms): 13 s (72 k-points, spin-polarised) and 14 s (256 k-points, light settings) on 4 vCPUs (AMD EPYC).", "r²SCAN single point, 24 runs (spin-polarised): from 7 s to 45 s (both of those: 13 atoms, 256 k-points, light settings) on 16 vCPUs (AMD EPYC), summing to 7.8 min.", "r²SCAN relaxation, 4 runs (13 atoms, spin-polarised): from 22 s (256 k-points, 7 steps) to 30 s (540 k-points, 4 steps) on 16 vCPUs (AMD EPYC), summing to 1.7 min.", "r²SCAN single point with band energies (13 atoms, 540 k-points, bands at 228 k-points, spin-polarised): 33 s on 16 vCPUs (AMD EPYC).", "Together these used 2.7 vCPU-hours."]}}